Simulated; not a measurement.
{"formula": "CaMgBi", "space_group": "I4/mmm", "property": "relaxed structure and formation energy", "method": {"name": "r²SCAN+rVV10", "program": "our DFT code", "known_error": "On compounds with a large volume per atom in our tests, it missed measured formation enthalpies by 0.06 eV per atom and volumes by 1.7% on average. Its competing phases and elements may have used any of our builds. Put on one zero, their energies agreed within 0.13 meV per atom in nine of ten, but about one magnetic run in fifty ended in another state."}, "notes": ["A learned potential took the relaxation's first steps, and DFT finished it. No distortion of lower symmetry was looked for, except any that an order of spins or orbitals brings, so the crystal may be unstable against one.", "The values with spin–orbit coupling rest on a further run, with no atom moved. All the others leave it out. In our tests on six compounds, our DFT code and VASP differed by 0.01 eV per atom on average in the coupling's effect on the formation energy.", "The hull is built from a list of measured and predicted phases of these elements, in the same method. Most of those were relaxed by a learned potential and then loosely by DFT, which in a few left the potential's cell as it was.", "Without spin–orbit coupling, which lowers free atoms of Tl, Pb, Bi and Po, the cohesive energy is too high.", "The states at the Fermi level are averaged over about 0.1 eV.", "The formation energy is relative to fcc Ca, hcp Mg and rhombohedral Bi.", "Our list of phases has no other structure of this formula, so none was compared."], "values": {"formation_energy_eV_per_atom": -0.727, "energy_above_hull_meV_per_atom": 22, "cohesive_energy_eV_per_atom": 2.92, "band_gap_eV": 0.0, "states_at_fermi_level_per_eV_per_atom": 0.19, "unenhanced_sommerfeld_coefficient_mJ_per_K2_per_mol_of_atoms": 0.44, "density_g_per_cm3": 5.43, "volume_Å3_per_atom": 27.85, "magnetic_order": "none", "formation_energy_with_spin_orbit_eV_per_atom": -0.708, "band_gap_with_spin_orbit_eV": 0.0, "states_at_fermi_level_with_spin_orbit_per_eV_per_atom": 0.2, "dimensions_of_bonding": 3, "is_polar": false, "nearest_neighbours_Å": {"Mg–Bi": 3.15, "Ca–Bi": 3.24}, "neighbours": {"Ca": "5 Bi (4 at 3.24 and 1 at 3.27 Å) and 4 Mg at 3.53 Å", "Mg": "4 Bi at 3.15 Å, 4 Mg at 3.20 Å and 4 Ca at 3.53 Å", "Bi": "4 Mg at 3.15 Å and 5 Ca (4 at 3.24 and 1 at 3.27 Å)"}, "lowest_mixture_of_other_formulas": [{"formula": "Ca2MgBi2", "space_group": "Cmc2_1", "share_of_atoms": 0.833, "formation_energy_eV_per_atom": -0.899, "structure_is_from": "OQMD"}, {"formula": "Mg", "share_of_atoms": 0.167}], "energy_above_that_mixture_meV_per_atom": 22}, "structure": {"cell": {"a": 4.522, "c": 16.34}, "sites": [["Ca", "4e", 0, 0, 0.1662], ["Mg", "4c", 0, 0.5, 0], ["Bi", "4e", 0, 0, 0.3662]], "relaxed_in": "r²SCAN+rVV10", "before_relaxation": {"source": "a calculated one from the Alexandria database", "space_group": "I4/mmm", "cell": {"a": 4.57, "c": 16.541}, "sites": [["Ca", "4e", 0, 0, 0.1657], ["Mg", "4c", 0, 0.5, 0], ["Bi", "4e", 0, 0, 0.3658]]}}, "notes_on_the_results": {"notes": ["The relaxed crystal is itself among the listed phases, one from Alexandria.", "No moments survive from a start with parallel spins.", "It has no gap, as the valence and conduction bands overlap, by at least 0.66 eV.", "With spin–orbit coupling it has no gap, as the valence and conduction bands overlap by at least 0.70 eV. Without it there is none, as they overlap by at least 0.66 eV. The two overlaps come from different k-points, so a change in them needn't all be the coupling's."]}, "run_times": {"relaxation_and_ground_state": ["The learned potential PET-MAD, first guess at the structure, which DFT may not use (6 atoms): 14 s on 4 vCPUs (AMD EPYC).", "Our DFT code, r²SCAN+rVV10 single point, 4 runs (6 atoms): from 7 s (75 k-points, spin-polarised) to 7 s (243 k-points, light settings) on 4 vCPUs, summing to 28 s.", "Our DFT code, r²SCAN+rVV10 relaxation, 2 runs (6 atoms): 5 s (100 k-points, 5 steps) and 7 s (243 k-points, 3 steps) on 4 vCPUs (Intel Xeon 6975P-C).", "Our DFT code, r²SCAN+rVV10 single point with band energies, 2 runs (6 atoms, 288 k-points): 8 s (bands at 157 k-points) and 8 s (bands at 11 k-points) on 4 vCPUs (AMD EPYC).", "Our DFT code, r²SCAN+rVV10 single point with band energies (6 atoms, 288 k-points, bands at 388 k-points): 5 s on 16 vCPUs (AMD EPYC).", "Our DFT code, r²SCAN+rVV10 single point with density of states (6 atoms, 147 k-points, 1,176-point k-mesh for the density of states): 12 s on 4 vCPUs (Intel Xeon 6975P-C).", "Our DFT code, r²SCAN+rVV10+SOC single point with density of states (6 atoms, 147 k-points, 1,176-point k-mesh for the density of states): 3 s on one H100 GPU.", "Our DFT code, r²SCAN+rVV10+SOC single point with band energies (6 atoms, 147 k-points, bands at 11 k-points): 9 s on 4 vCPUs (AMD EPYC 9R45).", "Together these used 7.4 vCPU-minutes and 3 s of an H100."]}}